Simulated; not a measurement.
{"formula": "BaNd2CoS5", "space_group": "I4/mcm", "property": "effective masses", "method": {"name": "r²SCAN without spin–orbit coupling or phonons, as the bare bands' conductivity masses, averaged over each edge's carriers at 300 K", "program": "Our DFT code and BoltzTraP2 26.3.1", "known_error": "We have no test on magnets, whose masses depend strongly on the functional."}, "notes": ["A carrier's mass is the harmonic mean over directions.", "The distance to the next band is the least at one k-point, among the states within 0.1 eV of the edge.", "Real 4f levels, which are left out, can lie within the gap, and then take the place of a band edge.", "The moments are held in their order, which a real crystal may have lost at 300 K. Another order, even of nearly the same energy, can halve or double a heavy mass.", "Coordinates of k are in the reciprocal axes of the conventional cell.", "The remaining notes are on the crystal's structure and ground state.", "Nd is calculated as trivalent, with its 4f electrons held in the core, so their moment and levels are left out. Its PAW file is pslibrary's, regenerated with an added f projector that was set by agreement with VASP.", "r²SCAN can choose the wrong magnetic order, or give one to a crystal that really has none."], "caution": "Some of these results are doubtful; see the notes after them.", "structure": {"cell": {"a": 7.869, "c": 13.562}, "sites": [["Ba", "4a", 0, 0, 0.25], ["Nd", "8h", 0.163, 0.663, 0], ["Co", "4b", 0, 0.5, 0.25], ["S", "4c", 0, 0, 0], ["S", "16l", 0.1464, 0.6464, 0.3647]], "relaxed_in": "r²SCAN", "starting_structure": "a measured one from the Crystallography Open Database"}, "values": {"electron_mass_mₑ": 2.2, "electron_masses_by_direction_mₑ": {"in the ab plane": 2.4, "along c": 1.9}, "electron_density_of_states_mass_mₑ": 2.1, "effective_density_of_conduction_states_at_300_K_per_cm3": 7.7e+19, "conduction_bottom_at": "zone-boundary point k = (0, 0, 1)", "distance_to_the_next_conduction_band_of_its_spin_eV": 0.41, "hole_mass_mₑ": 1.7, "hole_masses_by_direction_mₑ": {"in the ab plane": 1.7, "along c": 1.7}, "hole_density_of_states_mass_mₑ": 3.5, "effective_density_of_valence_states_at_300_K_per_cm3": 1.6e+20, "valence_top_at": "near k = (0.29, 0.29, 0)", "distance_to_the_next_valence_band_of_its_spin_eV": 0.19}, "ground_state": {"method": "r²SCAN", "program": "our DFT code", "energy_above_hull_meV_per_atom": 5, "magnetic_order_without_4f_moments": "antiferromagnetic"}, "notes_on_the_results": {"notes": ["HSE06 puts the valence top at zone-boundary point k = (0, 0, 1), so the holes' masses may differ from these.", "The gap of these bands, 1.08 eV, is well under HSE06's, 2.26, but HSE06 can overstate the gaps of such compounds, so either may be the nearer.", "The remaining notes are on the crystal's structure and ground state.", "Without a U, the gap in r²SCAN of a compound with moments on an open d shell can be several times too narrow."]}, "run_times": {"this_property": ["Our DFT code, r²SCAN single point with band energies, 6 runs (18 atoms, 5×5×5 k-mesh, spin-polarised): from 17 s (bands at 1 k-point) to 2.1 min (bands at 320 k-points) on 16 vCPUs (AMD EPYC), summing to 6.9 min.", "BoltzTraP2, band interpolation and Boltzmann transport (18 atoms, 12 bands, 220 irreducible k-points): 4 s on 4 vCPUs (AMD EPYC).", "Together these used 1.9 vCPU-hours."]}}